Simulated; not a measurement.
{"formula": "Rh2Si", "space_group": "Pnma", "property": "relaxed structure and ground state", "method": {"name": "vdW-DF-cx", "program": "VASP 6.6.1", "in_general": "The crystal is relaxed with density functional theory in VASP, a plane-wave PAW code, using vdW-DF-cx, a nonlocal van der Waals functional, with spin. DFT starts from a learned potential's guess (PET-MAD or PET-OMat) where that lies near the starting structure, and from the starting structure too where the guess goes far. A few collinear magnetic orders are tried wherever a moment survives, and the relaxation keeps the starting symmetry unless such an order lowers it. All this is at 0 K, for perfectly ordered crystals, without zero-point energy, spin–orbit coupling or a Hubbard U. VASP gives the energies, forces and stresses, and our own optimiser moves the atoms and the cell, with the stress corrected for the finite cutoff."}, "values": {"volume_Å3_per_atom": 13.06, "density_g_per_cm3": 9.91, "formation_energy_eV_per_atom": -0.733, "band_gap_eV": 0.0, "magnetic_order": "none"}, "structure": {"cell": {"a": 5.374, "b": 3.934, "c": 7.413}, "sites": [["Rh", "4c", 0.0266, 0.25, 0.2004], ["Rh", "4c", 0.1612, 0.25, 0.5699], ["Si", "4c", 0.2168, 0.25, 0.8954]], "relaxed_in": "vdW-DF-cx", "starting_structure": "a calculated one from the Materials Project", "before_relaxation": {"space_group": "Pnma", "cell": {"a": 5.457, "b": 3.926, "c": 7.376}, "sites": [["Rh", "4c", 0.027, 0.25, 0.1964], ["Rh", "4c", 0.159, 0.25, 0.5699], ["Si", "4c", 0.2232, 0.25, 0.8937]]}}, "notes_on_the_results": {"notes": ["Relaxed Rh₂Si: space group Pnma, 12 atoms in the primitive cell, 13.06 Å³ per atom, 9.91 g/cm³", "Neighbours: Rh1 has 5 Si (2 at 2.47, 1 at 2.48 and 2 at 2.80 Å) and 8 Rh at 2.76 to 2.83 Å. Rh2 has 5 Si (4 at 2.40 to 2.44 and 1 at 3.00 Å) and 8 Rh at 2.76 to 2.83 Å. Si has 10 Rh (7 at 2.40 to 2.48 and 3 at 2.80 to 3.00 Å). The shortest Si–Si distance is 3.42 Å.", "Formation energy: −0.733 eV per atom, from fcc Rh (space group Fm-3m) and Si (space group Fd-3m).", "Magnetism: no moments. No lower state came from starting with parallel or opposed spins.", "Band gap (vdW-DF-cx): none, so it is a metal. The density of states at the Fermi level, averaged over about 0.1 eV, is 0.78 per eV per atom."]}, "run_times": {"this_calculation": ["VASP, vdW-DF-cx single point, 9 runs (12 atoms): from 54 s (144 k-points, light settings) to 2.9 min (144 k-points, spin-polarised, light settings) on 16 vCPUs, summing to 18 min.", "The learned potential PET-OMat, finite-difference Hessian to precondition DFT's relaxation (12 atoms): 7 s on 4 vCPUs (Intel Xeon).", "VASP, vdW-DF-cx relaxation (12 atoms, 120 k-points, 5 steps): 7.5 min on 16 vCPUs (AMD EPYC).", "VASP, vdW-DF-cx single point with band energies (12 atoms, 280 k-points, bands at 150 k-points): 3.7 min on 16 vCPUs (Intel Xeon).", "Together these used 7.9 vCPU-hours."]}}